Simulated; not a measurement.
{"formula": "RuTa2O7F", "space_group": "Cmmm", "property": "magnetic ordering temperature, exchange couplings and magnons", "method": {"name": "r²SCAN linear response, with a classical Monte Carlo", "program": "The DFT code and UppASD 6.0.2", "known_error": "On insulators it came within a fifth of the measured ordering temperature for 10 of 16 in our first test, but within a quarter for only 3 of 11 in a second, where it gave 0.5 to 5 times the measured one."}, "notes": ["The spins are turned slightly, with all the electrons free to relax, and the energy is mapped on E = −Σ J e·e over pairs of unit vectors, so a positive J favours parallel spins.", "The magnons are from linear spin-wave theory without anisotropy.", "The response is on a k-mesh of 125 points, with 232 empty bands and a smearing of 0.05 eV.", "The Curie–Weiss temperature is much rougher than an ordering temperature, and can have the wrong sign where couplings compete.", "A coupling's neighbours are the number of such pairs that an atom of its first site has, on average.", "With the same couplings, quantum spins S would have mean-field and Curie–Weiss temperatures (S + 1)/S times as large as these classical ones.", "The values leave out spin–orbit coupling.", "The remaining notes are on the crystal's structure and ground state.", "The magnetic orders were compared without spin–orbit coupling, which is strong on Ru, and can change which is lowest.", "r²SCAN can choose the wrong magnetic order, or give one to a crystal that really has none."], "caution": "Some of these results are doubtful; see the notes after them.", "structure": {"cell": {"a": 6.441, "b": 10.538, "c": 3.794}, "sites": [["Ru", "2a", 0, 0, 0], ["Ta", "4i", 0, 0.3034, 0], ["O", "2d", 0, 0, 0.5], ["O", "4j", 0, 0.3201, 0.5], ["O", "8p", 0.1873, 0.1464, 0], ["F", "2b", 0.5, 0, 0]], "relaxed_in": "r²SCAN", "starting_structure": "a calculated one, made by putting other elements into a structure from the Materials Project or the Crystallography Open Database and relaxing it with the learned potential PET-OMat"}, "values": {"neel_temperature_K": null, "mean_field_temperature_K": 748, "curie_weiss_temperature_K": -563, "model_keeps_the_order": true, "magnon_bandwidth_meV": 190, "fastest_magnon_speed_km_per_s": 110, "slowest_magnon_speed_km_per_s": 3.3, "mean_spins_with_what_they_induce_μB": {"Ru": 2.31}, "chief_couplings": [{"pair": "Ru–Ru", "distance_Å": 3.79, "neighbours": 2, "spins": "opposed", "J_meV": -82.7}, {"pair": "Ru–Ru", "distance_Å": 6.18, "neighbours": 4, "spins": "opposed", "J_meV": -0.5}, {"pair": "Ru–Ru", "distance_Å": 7.59, "neighbours": 2, "spins": "parallel", "J_meV": 12.7}]}, "ground_state": {"method": "r²SCAN", "program": "dft", "energy_above_hull_meV_per_atom": 15, "magnetic_order": "antiferromagnetic"}, "notes_on_the_results": {"notes": ["In this calculation it is an insulator. That is judged on a k-mesh, between whose points so narrow a gap may close.", "All of one atom's couplings add up to: Ru +193 meV. In such a sum each counts as positive where it favours this order. The model fades them out between 7 and 14 Å, and each sum is of the faded ones, though the chief couplings are given whole. In the model, parallel spins lie 169 meV per spin above this order, with the structure held.", "In the model this order is stable against every small turn, so no spiral, canting or other order lies lower.", "In a classical Monte Carlo (UppASD) it orders at 102 K, against 748 K in mean field. Its couplings of over a twentieth of the strongest join the spins only into chains. The Monte Carlo's figure then rests on what little holds the order together, and on the shape of the sample that was simulated, so it isn't given as a value. Whether and where the real crystal orders would also depend on quantum fluctuations and on the anisotropy, which is left out.", "The remaining notes are on the crystal's structure and ground state.", "Without a U, the gap in r²SCAN of a compound with moments on an open d shell can be several times too narrow."]}, "run_times": {"this_property": ["r²SCAN single point (22 atoms, 72 k-points, spin-polarised, light settings): 14 s on 4 vCPUs (AMD EPYC).", "r²SCAN single point with exchange couplings (22 atoms, 5×5×5 k-mesh, spin-polarised): 4.0 min on 16 vCPUs (AMD EPYC).", "UppASD, classical Heisenberg Monte Carlo temperature scan with the model's ground state and spin waves (2 spins and 96 couplings per cell, supercells of some thousands of spins): 33 s on 16 vCPUs (AMD EPYC).", "Together these used 75 vCPU-minutes."]}}